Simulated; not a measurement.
{"material": "amorphous SiO₂/largely crystalline HfO₂ with an oxide layer of 75% Mo and 25% P", "family": "dipole layers between amorphous silica and largely crystalline hafnia", "design": {"dopant": "Mo", "codopant": "P", "share": 25}, "added_cations_1e14_per_cm2": {"Mo": 5.44, "P": 1.81}, "method": "Learned potentials made this structure. NEP89 quenched the two films, and PET-MAD relaxed them, and then, with every mass set to 25 u, melted the middle of the stack at 5000 K, held it at 3200 K for 4.5 ps, cooled it to 1400 K in 9 ps and then to 100 K, and relaxed it. r²SCAN at 500 eV (PAW, Γ point, dipole correction) then relaxed it for up to 12 steps, towards 0.12 eV/Å. Atoms tagged 0 stayed where the potentials put them, and those tagged 2 moved as one body. The undoped stacks' and crystalline oxides' values were calculated beforehand in the DFT code, with the same PAW files. A threshold shift is the vacuum step of a blank, which is the same stack with a layer of HfO₂, less this stack's. In trials with P alone, no chain of bonds joined the silica to the hafnia in 3 of 16 cells. The shift of such a cell is that of two separate faces with the oxide between them, and not of a bonded gate stack.", "check_against_measurements": "This method missed its check: for six elements, differences between mean shifts were 0.32 V off, where 0.25 was allowed and predicting no change gives 0.44. That supports a large change's direction, and not its size. The other quantities are unchecked. No measured shift was compared for Mo. No measured shift was compared for P.", "limits": "There is no silicon channel, gate metal or fixed charge, and the layer was put at the interface by hand. The potentials have no explicit long-range electrostatics. PET-MAD's energies favour large dipoles more than r²SCAN's do, so it probably exaggerates differences between layers. The slab's free faces can set its gap. The melt's height is fixed by an assumed volume for each oxide, which the added thickness mostly repeats.", "note": "This is one small glass. Its step scatters from glass to glass by 0.6 to 1.2 V, depending on the layer, so only the mean of many is a prediction. A state's shares are as the DFT code divides it among the atoms, and another division would give other shares.", "zero_of_the_shifts": "The blank only adds HfO₂ to HfO₂, which should shift nothing, yet its vacuum step lies 0.26 ± 0.05 V from that of the stack with no layer, for an unknown cause. So the zero of these shifts is unsure by about that much, and those from the blank were mostly more negative than the measured ones. This layer's mean shift is negative from the blank and positive from the stack with no layer, so the calculation doesn't show which way it moves a threshold.", "r2SCAN": {"vacuum_step_hafnia_less_silica_eV": -1.561, "slab_gap_eV": 2.543, "highest_filled_state_shares": {"O": 0.96, "Si": 0.0, "Hf": 0.04, "Mo": 0.0, "P": 0.0}, "lowest_empty_state_shares": {"O": 0.37, "Si": 0.01, "Hf": 0.0, "Mo": 0.61, "P": 0.01}, "threshold_shift_V": 0.677, "largest_force_left_eV_per_angstrom": 0.114, "dopants": {"Mo": {"effective_coordination_number": 3.75, "oxygen_bond_angstrom": 1.777, "share_of_its_oxygens_on_Si": 0.09, "share_of_its_oxygens_on_Hf": 0.35}, "P": {"effective_coordination_number": 3.9, "oxygen_bond_angstrom": 1.533, "share_of_its_oxygens_on_Si": 0.0, "share_of_its_oxygens_on_Hf": 0.43}}, "Si_O_Si_bridges": 47, "oxygens_on_one_Si": 2, "O_O_bonds": 0}, "structure_from_the_learned_potentials": {"cell_angstrom": [10.5, 10.5, 31.0], "elements": "O Si O O O O Si O O O Si O O Si O O Si Si Si O O Si O O O Si Si O Si O O O Si O O Si Si O O Si O Si O Si O O O O Si Si O O Si O O Si O O Si O O O O O O O Si O O O Si O O O Hf O O O O O Hf O O Hf O O Hf O O O Hf O O O Hf O O O Hf O Hf O O O O O O O O O O O Hf O O Hf Hf Hf O O Hf O O Hf Hf Hf Hf Hf Hf Hf O O O Hf Hf Hf O O O O O O Hf O O O O O Mo O O Mo Mo O O O Mo P O O O Mo O O O P O O O O Mo O O O O", "tags": "0100100010110011011101001011001101001001100010000001001000010111011011111122122211121122122121122121112221121222221121222221212221111111211112121111111111111111111111111111111", "positions_angstrom": [[7.891, 5.193, 6.556], [9.304, 1.898, 10.612], [6.822, 0.282, 8.286], [1.609, 0.13, 8.236], [1.876, 1.506, 10.511], [0.536, 1.276, 6.115], [8.693, 3.921, 7.22], [8.406, 7.182, 8.257], [3.516, 8.92, 12.173], [0.491, 7.145, 8.15], [8.885, 4.73, 10.31], [7.79, 1.802, 10.092], [2.058, 3.404, 5.606], [9.74, 7.282, 9.196], [9.765, 6.109, 10.332], [7.08, 8.924, 10.146], [4.563, 2.6, 8.495], [2.167, 8.32, 11.498], [3.528, 4.835, 11.95], [7.377, 5.08, 10.723], [5.439, 8.671, 7.989], [9.887, 9.537, 11.323], [3.94, 5.146, 5.467], [1.858, 6.798, 5.877], [3.017, 5.363, 10.467], [4.308, 0.776, 6.166], [6.088, 5.949, 11.132], [0.983, 9.429, 11.613], [6.03, 9.64, 9.14], [7.02, 7.79, 6.083], [6.052, 9.712, 12.412], [3.977, 0.982, 12.127], [7.302, 1.797, 8.552], [9.795, 8.754, 9.886], [4.41, 7.724, 5.722], [0.564, 7.515, 6.553], [7.136, 8.672, 11.759], [9.622, 7.086, 5.925], [4.414, 2.258, 5.417], [3.207, 2.08, 11.232], [9.602, 0.636, 11.568], [1.221, 1.483, 9.039], [6.127, 2.892, 8.592], [3.434, 6.524, 6.203], [5.141, 4.924, 11.937], [3.928, 3.719, 7.54], [5.436, 10.142, 5.809], [4.317, 1.161, 7.758], [8.194, 6.815, 6.677], [3.628, 3.622, 5.951], [8.135, 2.38, 7.268], [1.436, 7.146, 12.38], [0.884, 2.815, 6.535], [3.536, 6.479, 7.813], [10.136, 1.564, 9.267], [1.424, 10.497, 6.614], [8.848, 4.271, 8.781], [2.868, 0.084, 5.878], [5.616, 8.594, 6.372], [9.509, 3.444, 11.135], [0.703, 9.109, 6.296], [6.63, 7.167, 12.06], [2.922, 3.35, 12.166], [4.821, 10.119, 10.116], [10.112, 3.799, 6.447], [4.076, 2.626, 10.0], [3.592, 6.556, 9.468], [1.507, 2.741, 8.052], [5.184, 6.591, 9.91], [8.687, 8.863, 12.225], [4.609, 10.047, 11.74], [2.671, 7.816, 10.021], [8.389, 5.755, 20.035], [4.886, 9.086, 20.029], [10.097, 0.598, 24.053], [8.349, 9.982, 23.766], [10.043, 0.828, 21.912], [6.597, 9.66, 25.578], [8.348, 7.258, 23.574], [8.345, 2.009, 23.567], [10.254, 4.822, 20.087], [6.768, 8.58, 21.48], [1.366, 0.719, 20.181], [4.846, 8.512, 25.155], [1.362, 6.089, 19.971], [6.89, 5.54, 17.732], [1.346, 8.514, 25.159], [1.345, 4.736, 23.769], [4.437, 2.334, 16.99], [4.846, 9.983, 23.764], [8.346, 3.259, 25.153], [1.459, 3.582, 19.92], [8.347, 4.733, 23.767], [8.36, 2.284, 16.481], [8.418, 7.339, 21.389], [3.098, 1.967, 25.522], [3.101, 7.218, 25.531], [3.151, 3.421, 21.716], [6.596, 5.847, 24.058], [3.195, 0.886, 21.945], [10.057, 10.132, 20.167], [4.839, 6.186, 19.91], [4.844, 4.735, 23.768], [6.593, 7.219, 25.526], [6.595, 1.967, 25.521], [3.119, 6.103, 21.89], [6.231, 0.532, 18.165], [4.842, 7.26, 23.571], [2.992, 8.623, 21.563], [4.844, 2.009, 23.567], [10.093, 1.966, 25.526], [1.346, 9.984, 23.766], [3.096, 0.598, 24.052], [1.343, 7.262, 23.576], [10.221, 8.613, 21.574], [8.239, 2.043, 21.516], [8.348, 8.512, 25.157], [3.077, 4.849, 20.176], [3.095, 9.66, 25.579], [1.343, 2.011, 23.569], [4.845, 3.259, 25.153], [10.098, 9.658, 25.582], [10.094, 7.216, 25.535], [1.356, 7.422, 21.475], [10.096, 5.849, 24.061], [1.357, 2.251, 21.452], [1.344, 3.262, 25.155], [6.598, 0.596, 24.051], [3.095, 5.85, 24.06], [6.838, 9.646, 19.676], [10.149, 6.056, 21.909], [9.914, 3.31, 21.383], [6.477, 0.955, 21.95], [6.482, 4.979, 19.8], [4.915, 7.539, 21.437], [4.867, 2.325, 21.506], [6.595, 4.408, 25.58], [6.566, 6.106, 21.837], [9.925, 6.836, 17.819], [6.769, 3.4, 21.158], [4.454, 1.226, 19.828], [10.096, 4.407, 25.583], [3.143, 10.154, 20.235], [3.094, 4.408, 25.582], [10.174, 0.645, 18.251], [2.932, 9.927, 18.108], [4.627, 6.265, 16.605], [5.579, 8.461, 15.495], [9.93, 2.19, 17.412], [9.633, 3.609, 18.528], [8.59, 8.643, 19.719], [6.254, 7.382, 16.593], [1.436, 6.206, 13.997], [2.983, 4.995, 18.012], [7.887, 7.17, 15.799], [9.048, 4.865, 15.976], [5.378, 2.086, 18.344], [3.169, 6.128, 17.056], [1.038, 8.755, 16.81], [9.017, 9.269, 16.796], [3.115, 5.615, 13.324], [9.668, 7.76, 16.409], [2.245, 6.078, 15.841], [6.48, 8.29, 18.066], [8.25, 0.674, 20.045], [1.968, 8.769, 17.974], [1.286, 8.731, 19.407], [0.172, 7.348, 14.797], [0.512, 4.868, 13.705], [2.878, 7.459, 17.898], [7.624, 4.158, 16.58], [4.755, 3.625, 19.69], [6.833, 3.226, 18.374], [0.745, 2.47, 16.403], [6.509, 4.154, 15.314]]}, "structure_after_r2SCAN": {"cell_angstrom": [10.5, 10.5, 31.0], "elements": "O Si O O O O Si O O O Si O O Si O O Si Si Si O O Si O O O Si Si O Si O O O Si O O Si Si O O Si O Si O Si O O O O Si Si O O Si O O Si O O Si O O O O O O O Si O O O Si O O O Hf O O O O O Hf O O Hf O O Hf O O O Hf O O O Hf O O O Hf O Hf O O O O O O O O O O O Hf O O Hf Hf Hf O O Hf O O Hf Hf Hf Hf Hf Hf Hf O O O Hf Hf Hf O O O O O O Hf O O O O O Mo O O Mo Mo O O O Mo P O O O Mo O O O P O O O O Mo O O O O", "tags": "0100100010110011011101001011001101001001100010000001001000010111011011111122122211121122122121122121112221121222221121222221212221111111211112121111111111111111111111111111111", "positions_angstrom": [[7.891, 5.193, 6.556], [9.3, 1.904, 10.612], [6.822, 0.282, 8.286], [1.609, 0.13, 8.236], [1.879, 1.509, 10.509], [0.536, 1.276, 6.115], [8.693, 3.921, 7.22], [8.406, 7.182, 8.257], [3.51, 8.914, 12.138], [0.491, 7.145, 8.15], [8.884, 4.732, 10.307], [7.789, 1.807, 10.089], [2.058, 3.404, 5.606], [9.74, 7.282, 9.196], [9.764, 6.109, 10.328], [7.084, 8.926, 10.144], [4.563, 2.6, 8.495], [2.176, 8.368, 11.394], [3.53, 4.843, 11.896], [7.378, 5.088, 10.709], [5.439, 8.671, 7.989], [9.887, 9.547, 11.316], [3.94, 5.146, 5.467], [1.858, 6.798, 5.877], [3.022, 5.383, 10.422], [4.308, 0.776, 6.166], [6.094, 5.954, 11.124], [0.994, 9.469, 11.58], [6.03, 9.64, 9.14], [7.02, 7.79, 6.083], [6.051, 9.712, 12.408], [3.978, 0.984, 12.127], [7.302, 1.797, 8.552], [9.795, 8.753, 9.886], [4.41, 7.724, 5.722], [0.564, 7.515, 6.553], [7.137, 8.676, 11.754], [9.622, 7.086, 5.925], [4.414, 2.258, 5.417], [3.209, 2.081, 11.23], [9.586, 0.638, 11.565], [1.221, 1.483, 9.039], [6.127, 2.892, 8.592], [3.434, 6.524, 6.203], [5.141, 4.923, 11.913], [3.928, 3.719, 7.54], [5.436, 10.142, 5.809], [4.317, 1.161, 7.758], [8.194, 6.815, 6.677], [3.628, 3.622, 5.951], [8.135, 2.38, 7.268], [1.4, 7.127, 12.127], [0.884, 2.815, 6.535], [3.536, 6.479, 7.813], [10.136, 1.564, 9.27], [1.424, 10.497, 6.614], [8.848, 4.271, 8.781], [2.868, 0.084, 5.878], [5.616, 8.594, 6.372], [9.504, 3.448, 11.131], [0.703, 9.109, 6.296], [6.629, 7.171, 12.057], [2.924, 3.367, 12.142], [4.826, 10.124, 10.115], [10.112, 3.799, 6.447], [4.079, 2.625, 10.0], [3.613, 6.577, 9.445], [1.507, 2.741, 8.052], [5.198, 6.605, 9.904], [8.691, 8.864, 12.222], [4.609, 10.05, 11.737], [2.719, 7.876, 9.936], [8.397, 5.751, 19.583], [4.886, 9.133, 19.627], [10.1, 0.583, 23.591], [8.353, 9.967, 23.304], [10.05, 0.821, 21.453], [6.601, 9.645, 25.116], [8.352, 7.243, 23.112], [8.348, 1.993, 23.105], [10.26, 4.819, 19.653], [6.762, 8.557, 21.057], [1.361, 0.728, 19.718], [4.85, 8.497, 24.693], [1.363, 6.087, 19.515], [6.792, 5.564, 17.314], [1.349, 8.499, 24.697], [1.349, 4.72, 23.307], [4.533, 2.361, 16.492], [4.85, 9.968, 23.302], [8.349, 3.244, 24.691], [1.466, 3.583, 19.495], [8.351, 4.718, 23.305], [8.358, 2.368, 15.991], [8.423, 7.346, 20.928], [3.101, 1.952, 25.06], [3.105, 7.203, 25.069], [3.168, 3.416, 21.277], [6.6, 5.832, 23.596], [3.2, 0.874, 21.477], [10.058, 10.146, 19.698], [4.828, 6.204, 19.47], [4.848, 4.72, 23.306], [6.597, 7.204, 25.064], [6.599, 1.952, 25.059], [3.116, 6.105, 21.444], [6.24, 0.543, 17.729], [4.846, 7.244, 23.109], [2.968, 8.625, 21.09], [4.848, 1.993, 23.105], [10.096, 1.951, 25.064], [1.349, 9.968, 23.304], [3.1, 0.583, 23.59], [1.347, 7.246, 23.114], [10.215, 8.612, 21.116], [8.25, 2.056, 21.062], [8.351, 8.496, 24.695], [3.083, 4.845, 19.748], [3.099, 9.645, 25.117], [1.346, 1.996, 23.107], [4.848, 3.244, 24.691], [10.102, 9.643, 25.12], [10.097, 7.201, 25.073], [1.345, 7.423, 21.018], [10.099, 5.834, 23.599], [1.362, 2.242, 21.002], [1.348, 3.246, 24.693], [6.602, 0.581, 23.589], [3.099, 5.834, 23.598], [6.833, 9.708, 19.308], [10.153, 6.049, 21.454], [9.915, 3.307, 20.947], [6.478, 0.914, 21.454], [6.477, 4.997, 19.378], [4.898, 7.55, 20.989], [4.868, 2.315, 21.044], [6.599, 4.392, 25.118], [6.564, 6.09, 21.369], [9.798, 6.945, 17.457], [6.767, 3.388, 20.727], [4.412, 1.255, 19.335], [10.099, 4.392, 25.121], [3.136, 10.16, 19.762], [3.098, 4.392, 25.12], [10.167, 0.662, 17.768], [2.898, 9.914, 17.638], [4.524, 6.301, 16.089], [5.432, 8.654, 15.288], [9.914, 2.214, 16.945], [9.648, 3.589, 18.108], [8.565, 8.686, 19.296], [6.135, 7.462, 16.237], [1.323, 6.177, 13.715], [3.025, 4.981, 17.609], [7.735, 7.242, 15.39], [9.056, 5.0, 15.68], [5.412, 2.105, 17.886], [3.113, 6.128, 16.656], [0.997, 8.718, 16.362], [8.965, 9.341, 16.325], [3.085, 5.681, 13.217], [9.544, 7.79, 16.003], [2.054, 6.041, 15.562], [6.454, 8.272, 17.747], [8.281, 0.723, 19.572], [1.924, 8.763, 17.523], [1.24, 8.734, 18.948], [0.024, 7.329, 14.421], [0.456, 4.812, 13.367], [2.848, 7.454, 17.5], [7.609, 4.235, 16.158], [4.775, 3.628, 19.246], [6.875, 3.24, 17.943], [0.735, 2.517, 15.953], [6.577, 4.294, 14.833]]}, "run_times": ["melt and quench of 2 cells with the learned potential PET-MAD, 64 runs (175 atoms): 2,249 to 5,786 s each on 4 vCPUs (AMD EPYC, Intel Xeon).", "r²SCAN relaxation, 127 runs (175 atoms): 171 to 1,363 s each on 16 vCPUs (AMD EPYC, Intel Xeon).", "HSE06 single point, 3 runs (175 atoms): 626 to 751 s each on 16 vCPUs (AMD EPYC).", "r²SCAN relaxation (175 atoms): 1,046 s on 16 vCPUs (Intel Xeon)."]}